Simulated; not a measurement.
{"formula": "CrIr3", "space_group": "Pmmn", "property": "magnetocrystalline anisotropy and orbital moments", "method": {"name": "r²SCAN with spin–orbit coupling, in the projected form, by second variation, summed by tetrahedra", "program": "dft", "known_error": "On 20 ferromagnetic metals in our tests, given their measured structures and orders, it had the measured easy direction for 16 and the anisotropy constant within a factor of two for 10, but another order can reverse its sign. r²SCAN has no unique form for spins that can tilt. On 60 random magnets with small cells, in the DFT code but with smearing, older PAW data and coarser k-meshes, the spin–orbit part in its multicollinear form, which we trust less, differed from the projected form's by a median of 21%, and had the other sign for 6. In the projected form, second variation came within 10% of self-consistent runs for 56 of the 58 of those that had both."}, "notes": ["With so heavy an element, second variation can be a third off a self-consistent result.", "The anisotropy is for 0 K, and includes the dipolar energy. We haven't tested the orbital moments against measurements.", "An element's sites are numbered as they come in the structure.", "The remaining notes are on the crystal's structure and ground state.", "r²SCAN puts the magnetic metals Cr, Fe and Co too low in energy beside many of their compounds, so one that has been made can seem unstable, most of all where that element is among its competing phases.", "r²SCAN can give a metal moments that are too large, or that the real one lacks, and can choose the wrong order."], "structure": {"origin_choice": 2, "cell": {"a": 4.32, "b": 5.419, "c": 4.696}, "sites": [["Cr", "2a", 0.25, 0.25, 0.1665], ["Ir", "2b", 0.25, 0.75, 0.164], ["Ir", "4e", 0.25, 0.0012, 0.6687]], "relaxed_in": "r²SCAN", "starting_structure": "a calculated one from the Alexandria database"}, "values": {"anisotropy_constant_MJ_per_m3": 3.88, "anisotropy_energy_meV_per_magnetic_atom": 1.3, "easy_axis": "c", "hard_axis": "b", "direction_is_clear_of_the_k_point_error": true, "orbital_moments_μB": {"spins along c": {"Cr": 0.108, "Ir1": 0.081, "Ir2": 0.05}, "spins along a": {"Cr": 0.069, "Ir1": 0.102, "Ir2": 0.039}}}, "ground_state": {"method": "r²SCAN", "program": "dft", "energy_above_hull_meV_per_atom": 66, "magnetic_order": "antiferromagnetic"}, "notes_on_the_results": {"notes": ["In the calculated order, spins are parallel out to 4.32 Å, and opposed in all of the Cr–Cr pairs at 4.67 Å and in all at 4.70 Å. The real crystal's pattern can be another.", "Spin–orbit coupling is added to the collinear state by second variation. In r²SCAN the spin moments within atomic spheres are Cr ±2.18, Ir1 ±0.26, Ir2 ±0.16 μB.", "The easiest direction is c. Spins along a cost 1.33 meV per magnetic atom more, and along b, the hardest, 4.04. The barrier between the first two is K = 3.88 MJ/m³, to within about 0.42 from the k-points and how they are summed.", "In meV per magnetic atom, the energy along a less that along c is made of +1.63 from spin–orbit coupling in second variation with smearing, −0.29 from removing the smearing and −0.01 from the dipolar fields between the atoms (without a sample's shape). Half the change in each element's spin–orbit energy is Cr −0.36, Ir +2.15. That splits what two elements cause together equally between them, and would add up to the first part if second order were exact.", "Orbital moments are means over a site's atoms, projected on orthogonalised (Löwdin) atomic orbitals, in second variation, and positive where parallel to the atom's spin.", "The dipolar part is summed over the spin density of the run without spin–orbit coupling. It leaves out each atom's field on itself, taking an atom to be all the points that lie nearest to it.", "In its projected form, r²SCAN sees the spin density only along the direction that is being tested, so a tilt of the spins away from that direction has no exchange field.", "The finest k-mesh has 5,832 points. The directions' energies are summed on it by tetrahedra, which have no smearing but converge more slowly with the k-mesh. The density, the spin and orbital moments and the elements' shares have a Gaussian smearing of 0.1 eV. The PAW data and the cutoff, of 627 eV, are the defaults of the DFT code.", "The remaining notes are on the crystal's structure and ground state.", "The crystal lies 66 meV per atom above another structure of this formula, one from the Materials Project in space group Pm-3m."]}, "run_times": {"this_property": ["r²SCAN single point (16 atoms, 216 k-points, spin-polarised): 53 s on 8 vCPUs (Intel Xeon).", "NumPy and SciPy, dipolar sum over the spin density: 5 s on 8 vCPUs (Intel Xeon).", "r²SCAN single point with force-theorem magnetic anisotropy, continued from the converged state, 2 runs (16 atoms, 216 k-points, spin-polarised): 8.7 min (1,728-point k-mesh for the non-self-consistent bands) and 25 min (5,832-point k-mesh for the non-self-consistent bands) on 8 vCPUs (Intel Xeon).", "Together these used 4.6 vCPU-hours."]}}